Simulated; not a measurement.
{"material": "amorphous Al₀.₅B₀.₅O₀.₉₁N₀.₃₉ on GaN", "family": "amorphous insulators on GaN and silicon carbide", "design": {"channel": "GaN", "host": "Al", "guest": "B", "share": 0.5, "nitrogen": 0.3}, "what": "one periodic stack of amorphous Al₀.₅B₀.₅O₀.₉₁N₀.₃₉ and GaN(0001), with two interfaces", "formula": "Al31Ga120B31H18N146O63", "method": "Quenched from the melt with the learned potential PET-MAD, and partly relaxed in r²SCAN with the channel's inner planes held. The barriers use this stack's line-up, HSE06 edges for the channel, and dielectric-dependent PBE0 edges for the vibrating glass. The channel is two mirrored halves, whose backs are capped with hydrogen and face each other across a gap.", "check_against_measurements": {"summary": "Barriers for holes were compared with 18 photoemission values from three groups, mostly of simple oxides on GaN. A change of insulator within one group's values was 0.63 eV off, against 1.03 eV for predicting no change, but among the metal oxides alone it was hardly better than predicting no change. Barriers for electrons failed the same check (1.6 eV off, no better than no change), and oxynitrides, the interface's own dipole and the other properties are unchecked.", "properties": {"barrier for holes": {"bar": "missed, with an error in a change of 0.63 eV, where 0.5 was allowed and predicting no change gives 1.03", "least_change_taken_as_resolved": "0.65 eV"}}, "failed": {"barrier for electrons": "an error in a change of 1.63 eV, against a bar of 0.50 and 1.60 for predicting no change"}}, "known_limit": "Against 12 measured cases on GaN and SiC, ten of this method's conduction edges were within about 0.8 eV, as often high as low. MgO's was about 3 eV too low, and that of an oxide of Al and Ti 1.5 eV too high. So a change in the barrier for electrons between insulators was no better than predicting none.", "caveats": ["By our own rule, a cell is partly crystallised if its cations' strongest Bragg peak is over half a perfect crystal's. Glassy ones have 0.15 to 0.4 of it, and some lie between.", "The hybrid's gaps of these glasses can miss those of real films by about 2 eV either way. Silica's is 9.9 eV against a measured 8.9 (Afanas'ev and Stesmans, 2000), and MgO's barriers on GaN are 2.3 eV for holes and 0.1 for electrons, against a measured 1.2 and 2.8 (Supardan and colleagues, 2019)."], "against_photoemission": "This very pair wasn't compared. In the check's Al₂O₃ on GaN, the insulator's conduction edge over the channel's valence edge is 0.13 eV above the median of 3 series of measurements (whose values span 0.8 eV), and the barrier for holes is within 0.1 eV of the median of 2 series of measurements (whose values span 0.8 eV). In the check's Al₀.₆₄Ti₀.₃₆O₁.₆₈ on GaN, the insulator's conduction edge over the channel's valence edge is 1.55 eV above one group's measured value, and the barrier for holes is 0.66 eV above one group's measured value. Nitrogen moves the valence edge, and this design may miss by another amount.", "quench_ps": 13.8, "partly_crystallised": false, "strongest_bragg_peak_of_the_cations": 0.134, "barriers_ev": {"electrons": 3.402, "holes": 0.229}, "r2scan_gap_at_one_k_point_ev": 0.531, "largest_force_left_ev_angstrom": 0.047, "structure_from_learned_potential": {"lattice_angstrom": [[9.567, 5.524, 0.0], [-9.567, 5.524, 0.0], [0.0, 0.0, 47.845]], "sites_fractional": [["Ga", 0.997, 0.491, 0.5896], ["Ga", 0.1665, 0.8239, 0.5859], ["Ga", 0.0023, 0.9958, 0.5833], ["Ga", 0.1689, 0.3429, 0.5851], ["Ga", 0.3272, 0.655, 0.5807], ["Ga", 0.3448, 0.1723, 0.5888], ["Ga", 0.5, 0.4994, 0.5863], ["Ga", 0.6654, 0.8309, 0.5867], ["Ga", 0.5047, 0.9983, 0.5838], ["Ga", 0.6769, 0.331, 0.5884], ["Ga", 0.8308, 0.6671, 0.5844], ["Ga", 0.842, 0.1616, 0.5874], ["N", 0.1612, 0.6553, 0.5723], ["N", 0.3341, 0.9992, 0.5749], ["N", 0.1745, 0.171, 0.5755], ["N", 0.3376, 0.4977, 0.5697], ["N", 0.4947, 0.8268, 0.5724], ["N", 0.51, 0.3331, 0.5742], ["N", 0.6622, 0.6654, 0.5723], ["N", 0.8336, 0.9941, 0.5724], ["N", 0.6746, 0.164, 0.5736], ["N", 0.8365, 0.5007, 0.5743], ["N", 0.0055, 0.8314, 0.5722], ["N", 0.9975, 0.3285, 0.5722], ["Ga", 0.1644, 0.6642, 0.5315], ["Ga", 0.3329, 0.0004, 0.5326], ["Ga", 0.169, 0.1685, 0.5327], ["Ga", 0.3342, 0.4991, 0.5302], ["Ga", 0.5002, 0.8327, 0.5313], ["Ga", 0.5019, 0.3335, 0.5329], ["Ga", 0.6653, 0.6664, 0.5319], ["Ga", 0.8327, 0.9998, 0.5318], ["Ga", 0.6692, 0.1678, 0.5323], ["Ga", 0.834, 0.4995, 0.5329], ["Ga", 0.0006, 0.8327, 0.5315], ["Ga", 0.9993, 0.333, 0.5321], ["N", 0.0, 0.5, 0.5188], ["N", 0.1667, 0.8333, 0.5188], ["N", 0.0, 0.0, 0.5188], ["N", 0.1667, 0.3333, 0.5188], ["N", 0.3333, 0.6667, 0.5188], ["N", 0.3333, 0.1667, 0.5188], ["N", 0.5, 0.5, 0.5188], ["N", 0.6667, 0.8333, 0.5188], ["N", 0.5, 0.0, 0.5188], ["N", 0.6667, 0.3333, 0.5188], ["N", 0.8333, 0.6667, 0.5188], ["N", 0.8333, 0.1667, 0.5188], ["Ga", 0.0, 0.5, 0.4779], ["Ga", 0.1667, 0.8333, 0.4779], ["Ga", 0.0, 0.0, 0.4779], ["Ga", 0.1667, 0.3333, 0.4779], ["Ga", 0.3333, 0.6667, 0.4779], ["Ga", 0.3333, 0.1667, 0.4779], ["Ga", 0.5, 0.5, 0.4779], ["Ga", 0.6667, 0.8333, 0.4779], ["Ga", 0.5, 0.0, 0.4779], ["Ga", 0.6667, 0.3333, 0.4779], ["Ga", 0.8333, 0.6667, 0.4779], ["Ga", 0.8333, 0.1667, 0.4779], ["N", 0.1667, 0.6667, 0.4645], ["N", 0.3333, 1.0, 0.4645], ["N", 0.1667, 0.1667, 0.4645], ["N", 0.3333, 0.5, 0.4645], ["N", 0.5, 0.8333, 0.4645], ["N", 0.5, 0.3333, 0.4645], ["N", 0.6667, 0.6667, 0.4645], ["N", 0.8333, 1.0, 0.4645], ["N", 0.6667, 0.1667, 0.4645], ["N", 0.8333, 0.5, 0.4645], ["N", 0.0, 0.8333, 0.4645], ["N", 1.0, 0.3333, 0.4645], ["Ga", 0.1667, 0.6667, 0.4236], ["Ga", 0.3333, 1.0, 0.4236], ["Ga", 0.1667, 0.1667, 0.4236], ["Ga", 0.3333, 0.5, 0.4236], ["Ga", 0.5, 0.8333, 0.4236], ["Ga", 0.5, 0.3333, 0.4236], ["Ga", 0.6667, 0.6667, 0.4236], ["Ga", 0.8333, 1.0, 0.4236], ["Ga", 0.6667, 0.1667, 0.4236], ["Ga", 0.8333, 0.5, 0.4236], ["Ga", 0.0, 0.8333, 0.4236], ["Ga", 1.0, 0.3333, 0.4236], ["N", 0.0, 0.5, 0.4102], ["N", 0.1667, 0.8333, 0.4102], ["N", 0.0, 0.0, 0.4102], ["N", 0.1667, 0.3333, 0.4102], ["N", 0.3333, 0.6667, 0.4102], ["N", 0.3333, 0.1667, 0.4102], ["N", 0.5, 0.5, 0.4102], ["N", 0.6667, 0.8333, 0.4102], ["N", 0.5, 0.0, 0.4102], ["N", 0.6667, 0.3333, 0.4102], ["N", 0.8333, 0.6667, 0.4102], ["N", 0.8333, 0.1667, 0.4102], ["Ga", 0.0, 0.5, 0.3693], ["Ga", 0.1667, 0.8333, 0.3693], ["Ga", 0.0, 0.0, 0.3693], ["Ga", 0.1667, 0.3333, 0.3693], ["Ga", 0.3333, 0.6667, 0.3693], ["Ga", 0.3333, 0.1667, 0.3693], ["Ga", 0.5, 0.5, 0.3693], ["Ga", 0.6667, 0.8333, 0.3693], ["Ga", 0.5, 0.0, 0.3693], ["Ga", 0.6667, 0.3333, 0.3693], ["Ga", 0.8333, 0.6667, 0.3693], ["Ga", 0.8333, 0.1667, 0.3693], ["N", 0.1667, 0.6667, 0.3559], ["N", 0.3333, 1.0, 0.3559], ["N", 0.1667, 0.1667, 0.3559], ["N", 0.3333, 0.5, 0.3559], ["N", 0.5, 0.8333, 0.3559], ["N", 0.5, 0.3333, 0.3559], ["N", 0.6667, 0.6667, 0.3559], ["N", 0.8333, 1.0, 0.3559], ["N", 0.6667, 0.1667, 0.3559], ["N", 0.8333, 0.5, 0.3559], ["N", 0.0, 0.8333, 0.3559], ["N", 1.0, 0.3333, 0.3559], ["H", 0.3333, 1.0, 0.3346], ["H", 0.1667, 0.1667, 0.3346], ["H", 0.3333, 0.5, 0.3346], ["H", 0.5, 0.8333, 0.3346], ["H", 0.6667, 0.6667, 0.3346], ["H", 0.6667, 0.1667, 0.3346], ["H", 0.8333, 0.5, 0.3346], ["H", 0.0, 0.8333, 0.3346], ["H", 1.0, 0.3333, 0.3346], ["Ga", 0.9994, 0.5007, 0.0001], ["Ga", 0.1679, 0.8345, 0.0002], ["Ga", 0.9949, 0.9989, 0.0068], ["Ga", 0.1654, 0.3356, 0.9998], ["Ga", 0.3308, 0.6656, 0.9985], ["Ga", 0.3308, 0.1702, 0.0012], ["Ga", 0.5008, 0.5054, 0.0012], ["Ga", 0.6591, 0.8287, 0.9993], ["Ga", 0.4958, 0.0005, 0.0014], ["Ga", 0.6587, 0.3328, 0.9988], ["Ga", 0.8336, 0.6659, 0.0024], ["Ga", 0.8271, 0.1715, 0.9955], ["N", 0.166, 0.6664, 0.0139], ["N", 0.3293, 0.0043, 0.0137], ["N", 0.1633, 0.1661, 0.0135], ["N", 0.3328, 0.5011, 0.014], ["N", 0.4948, 0.8333, 0.0136], ["N", 0.4956, 0.3341, 0.0143], ["N", 0.6686, 0.6683, 0.0146], ["N", 0.8279, 0.003, 0.0109], ["N", 0.6654, 0.1699, 0.0128], ["N", 0.8297, 0.4953, 0.0135], ["N", 0.9989, 0.8345, 0.0145], ["N", 0.9947, 0.3306, 0.0123], ["Ga", 0.1672, 0.6661, 0.0542], ["Ga", 0.3328, 0.0004, 0.0545], ["Ga", 0.1682, 0.1685, 0.0552], ["Ga", 0.3336, 0.501, 0.0543], ["Ga", 0.4984, 0.8326, 0.0541], ["Ga", 0.5005, 0.3339, 0.0547], ["Ga", 0.6667, 0.6668, 0.0548], ["Ga", 0.8301, 0.0008, 0.0541], ["Ga", 0.6674, 0.1679, 0.0537], ["Ga", 0.8329, 0.4982, 0.0543], ["Ga", 0.0003, 0.832, 0.0554], ["Ga", 0.9986, 0.3327, 0.0534], ["N", 0.0, 0.5, 0.0677], ["N", 0.1667, 0.8333, 0.0677], ["N", 0.0, 0.0, 0.0677], ["N", 0.1667, 0.3333, 0.0677], ["N", 0.3333, 0.6667, 0.0677], ["N", 0.3333, 0.1667, 0.0677], ["N", 0.5, 0.5, 0.0677], ["N", 0.6667, 0.8333, 0.0677], ["N", 0.5, 0.0, 0.0677], ["N", 0.6667, 0.3333, 0.0677], ["N", 0.8333, 0.6667, 0.0677], ["N", 0.8333, 0.1667, 0.0677], ["Ga", 0.0, 0.5, 0.1086], ["Ga", 0.1667, 0.8333, 0.1086], ["Ga", 0.0, 0.0, 0.1086], ["Ga", 0.1667, 0.3333, 0.1086], ["Ga", 0.3333, 0.6667, 0.1086], ["Ga", 0.3333, 0.1667, 0.1086], ["Ga", 0.5, 0.5, 0.1086], ["Ga", 0.6667, 0.8333, 0.1086], ["Ga", 0.5, 0.0, 0.1086], ["Ga", 0.6667, 0.3333, 0.1086], ["Ga", 0.8333, 0.6667, 0.1086], ["Ga", 0.8333, 0.1667, 0.1086], ["N", 0.1667, 0.6667, 0.1219], ["N", 0.3333, 1.0, 0.1219], ["N", 0.1667, 0.1667, 0.1219], ["N", 0.3333, 0.5, 0.1219], ["N", 0.5, 0.8333, 0.1219], ["N", 0.5, 0.3333, 0.1219], ["N", 0.6667, 0.6667, 0.1219], ["N", 0.8333, 1.0, 0.1219], ["N", 0.6667, 0.1667, 0.1219], ["N", 0.8333, 0.5, 0.1219], ["N", 0.0, 0.8333, 0.1219], ["N", 1.0, 0.3333, 0.1219], ["Ga", 0.1667, 0.6667, 0.1628], ["Ga", 0.3333, 1.0, 0.1628], ["Ga", 0.1667, 0.1667, 0.1628], ["Ga", 0.3333, 0.5, 0.1628], ["Ga", 0.5, 0.8333, 0.1628], ["Ga", 0.5, 0.3333, 0.1628], ["Ga", 0.6667, 0.6667, 0.1628], ["Ga", 0.8333, 1.0, 0.1628], ["Ga", 0.6667, 0.1667, 0.1628], ["Ga", 0.8333, 0.5, 0.1628], ["Ga", 0.0, 0.8333, 0.1628], ["Ga", 1.0, 0.3333, 0.1628], ["N", 0.0, 0.5, 0.1762], ["N", 0.1667, 0.8333, 0.1762], ["N", 0.0, 0.0, 0.1762], ["N", 0.1667, 0.3333, 0.1762], ["N", 0.3333, 0.6667, 0.1762], ["N", 0.3333, 0.1667, 0.1762], ["N", 0.5, 0.5, 0.1762], ["N", 0.6667, 0.8333, 0.1762], ["N", 0.5, 0.0, 0.1762], ["N", 0.6667, 0.3333, 0.1762], ["N", 0.8333, 0.6667, 0.1762], ["N", 0.8333, 0.1667, 0.1762], ["Ga", 0.0, 0.5, 0.2171], ["Ga", 0.1667, 0.8333, 0.2171], ["Ga", 0.0, 0.0, 0.2171], ["Ga", 0.1667, 0.3333, 0.2171], ["Ga", 0.3333, 0.6667, 0.2171], ["Ga", 0.3333, 0.1667, 0.2171], ["Ga", 0.5, 0.5, 0.2171], ["Ga", 0.6667, 0.8333, 0.2171], ["Ga", 0.5, 0.0, 0.2171], ["Ga", 0.6667, 0.3333, 0.2171], ["Ga", 0.8333, 0.6667, 0.2171], ["Ga", 0.8333, 0.1667, 0.2171], ["N", 0.1667, 0.6667, 0.2305], ["N", 0.3333, 1.0, 0.2305], ["N", 0.1667, 0.1667, 0.2305], ["N", 0.3333, 0.5, 0.2305], ["N", 0.5, 0.8333, 0.2305], ["N", 0.5, 0.3333, 0.2305], ["N", 0.6667, 0.6667, 0.2305], ["N", 0.8333, 1.0, 0.2305], ["N", 0.6667, 0.1667, 0.2305], ["N", 0.8333, 0.5, 0.2305], ["N", 0.0, 0.8333, 0.2305], ["N", 1.0, 0.3333, 0.2305], ["H", 0.3333, 1.0, 0.2518], ["H", 0.1667, 0.1667, 0.2518], ["H", 0.3333, 0.5, 0.2518], ["H", 0.5, 0.8333, 0.2518], ["H", 0.6667, 0.6667, 0.2518], ["H", 0.6667, 0.1667, 0.2518], ["H", 0.8333, 0.5, 0.2518], ["H", 0.0, 0.8333, 0.2518], ["H", 1.0, 0.3333, 0.2518], ["B", 0.2458, 0.29, 0.9468], ["O", 0.0612, 0.8313, 0.8629], ["O", 0.1209, 0.7332, 0.7449], ["Al", 0.8471, 0.5438, 0.8952], ["Al", 0.1283, 0.1529, 0.8489], ["O", 0.1548, 0.2628, 0.7015], ["Al", 0.4924, 0.7797, 0.841], ["Al", 0.4884, 0.0088, 0.8827], ["N", 0.8307, 0.2734, 0.8522], ["Al", 0.9725, 0.8877, 0.797], ["O", 0.6133, 0.8133, 0.7447], ["B", 0.2322, 0.0035, 0.7841], ["N", 0.6029, 0.9219, 0.8666], ["N", 0.9532, 0.6016, 0.7004], ["Al", 0.1159, 0.3452, 0.7318], ["B", 0.9455, 0.0909, 0.6388], ["O", 0.0801, 0.3698, 0.6663], ["N", 0.1204, 0.8622, 0.786], ["Al", 0.2238, 0.6747, 0.7271], ["O", 0.8528, 0.6509, 0.9643], ["O", 0.1531, 0.7643, 0.6221], ["O", 0.2011, 0.6496, 0.9208], ["N", 0.592, 0.5309, 0.8185], ["Al", 0.7631, 0.0656, 0.9253], ["N", 0.3846, 0.5978, 0.858], ["B", 0.9547, 0.2825, 0.8406], ["N", 0.5932, 0.0775, 0.9188], ["N", 0.8775, 0.7729, 0.7392], ["Al", 0.1366, 0.7131, 0.8918], ["Al", 0.6865, 0.3109, 0.8495], ["B", 0.1787, 0.3263, 0.9001], ["N", 0.323, 0.6329, 0.9589], ["N", 0.1948, 0.4384, 0.6205], ["N", 0.2865, 0.8955, 0.8814], ["Al", 0.7311, 0.6216, 0.8451], ["Al", 0.3322, 0.5384, 0.7714], ["O", 0.8154, 0.3785, 0.9127], ["B", 0.8301, 0.3727, 0.6417], ["B", 0.4956, 0.9883, 0.9396], ["N", 0.9666, 0.4325, 0.628], ["O", 0.7053, 0.314, 0.6268], ["B", 0.6792, 0.371, 0.7466], ["B", 0.3104, 0.4336, 0.6326], ["B", 0.5594, 0.3961, 0.8092], ["Al", 0.0583, 0.0638, 0.701], ["Al", 0.4538, 0.3525, 0.6489], ["B", 0.8762, 0.5369, 0.6763], ["O", 0.0272, 0.9777, 0.8298], ["N", 0.3858, 0.061, 0.7835], ["N", 0.917, 0.2532, 0.7269], ["O", 0.8923, 0.7439, 0.8243], ["O", 0.838, 0.5848, 0.6534], ["O", 0.2974, 0.7159, 0.6528], ["B", 0.9878, 0.9525, 0.65], ["O", 0.7559, 0.4917, 0.8612], ["O", 0.2833, 0.3526, 0.6591], ["B", 0.3122, 0.7241, 0.9383], ["O", 0.7266, 0.7474, 0.8648], ["Al", 0.2565, 0.27, 0.7874], ["B", 0.5597, 0.616, 0.8019], ["O", 0.409, 0.8539, 0.9313], ["Al", 0.4232, 0.7866, 0.6802], ["B", 0.2434, 0.7952, 0.6434], ["Al", 0.1451, 0.4797, 0.9438], ["O", 0.1875, 0.3103, 0.8721], ["O", 0.9935, 0.0055, 0.6225], ["O", 0.9935, 0.696, 0.9133], ["Al", 0.0231, 0.7763, 0.7173], ["O", 0.7966, 0.1797, 0.9563], ["Al", 0.4539, 0.08, 0.6464], ["N", 0.9827, 0.0588, 0.6659], ["O", 0.6266, 0.7912, 0.9632], ["O", 0.8174, 0.7222, 0.6193], ["B", 0.2712, 0.6798, 0.8077], ["B", 0.204, 0.9519, 0.8709], ["Al", 0.779, 0.0921, 0.8644], ["B", 0.1381, 0.7555, 0.7741], ["O", 0.4029, 0.1906, 0.629], ["O", 0.1027, 0.3878, 0.9096], ["N", 0.1445, 0.9607, 0.706], ["O", 0.0174, 0.5168, 0.9608], ["O", 0.7654, 0.9186, 0.9167], ["N", 0.52, 0.4995, 0.9601], ["B", 0.8692, 0.8948, 0.7471], ["N", 0.5775, 0.98, 0.7863], ["Al", 0.3034, 0.9714, 0.6934], ["Al", 0.6636, 0.8073, 0.8911], ["N", 0.6176, 0.3432, 0.9583], ["B", 0.4781, 0.0074, 0.786], ["B", 0.0782, 0.4157, 0.6385], ["N", 0.4439, 0.4682, 0.6234], ["Al", 0.648, 0.8688, 0.78], ["O", 0.2925, 0.929, 0.6561], ["O", 0.1169, 0.4978, 0.7189], ["O", 0.3513, 0.7874, 0.8239], ["B", 0.489, 0.3548, 0.9581], ["B", 0.8961, 0.1273, 0.7298], ["Al", 0.9353, 0.3591, 0.8894], ["O", 0.5546, 0.386, 0.6773], ["O", 0.9513, 0.1502, 0.8443], ["O", 0.0693, 0.4003, 0.8335], ["O", 0.5039, 0.5791, 0.7761], ["N", 0.4973, 0.6565, 0.9081], ["O", 0.1777, 0.0912, 0.782], ["O", 0.4434, 0.3117, 0.789], ["O", 0.7145, 0.5602, 0.9116], ["O", 0.5919, 0.7546, 0.8106], ["O", 0.3456, 0.2467, 0.9602], ["Al", 0.2415, 0.4421, 0.8398], ["B", 0.8748, 0.7107, 0.6429], ["O", 0.5675, 0.9271, 0.6652], ["O", 0.153, 0.8215, 0.9632], ["B", 0.4756, 0.2116, 0.7782], ["O", 0.3208, 0.8253, 0.705], ["O", 0.5535, 0.1657, 0.8653], ["O", 0.2341, 0.2893, 0.823], ["O", 0.4834, 0.1213, 0.6831], ["O", 0.8638, 0.1708, 0.8972], ["N", 0.7336, 0.5088, 0.7556], ["Al", 0.698, 0.5413, 0.946], ["N", 0.9179, 0.0163, 0.7294], ["B", 0.5858, 0.9293, 0.6373], ["B", 0.4285, 0.612, 0.8844], ["O", 0.4733, 0.7007, 0.7037], ["O", 0.8828, 0.1499, 0.6261], ["Al", 0.9196, 0.414, 0.7092], ["O", 0.1794, 0.6724, 0.7868], ["O", 0.7251, 0.341, 0.7217], ["O", 0.837, 0.9012, 0.7763], ["O", 0.6203, 0.3227, 0.8162], ["O", 0.49, 0.0377, 0.9649], ["O", 0.2514, 0.2874, 0.9181], ["O", 0.2174, 0.0784, 0.8668], ["O", 0.5274, 0.0057, 0.6233], ["N", 0.2203, 0.3624, 0.7609], ["O", 0.0099, 0.5411, 0.8793], ["Al", 0.4946, 0.648, 0.9462], ["Al", 0.6356, 0.2986, 0.6889], ["B", 0.4936, 0.7337, 0.7312], ["B", 0.7978, 0.6371, 0.7479], ["B", 0.1683, 0.3258, 0.6755], ["O", 0.3623, 0.6759, 0.747], ["O", 0.6438, 0.867, 0.6233], ["O", 0.5769, 0.2504, 0.7589], ["N", 0.8199, 0.3787, 0.6729], ["Al", 0.6922, 0.2526, 0.9363], ["N", 0.1654, 0.3335, 0.9612], ["Al", 0.0143, 0.6777, 0.9485], ["O", 0.9698, 0.8285, 0.6576], ["O", 0.2911, 0.5641, 0.8061], ["B", 0.9913, 0.8486, 0.842]]}, "structure_after_r2scan": {"lattice_angstrom": [[9.567, 5.524, 0.0], [-9.567, 5.524, 0.0], [0.0, 0.0, 47.845]], "sites_fractional": [["Ga", 0.997, 0.4936, 0.5893], ["Ga", 0.1665, 0.826, 0.5855], ["Ga", 0.0019, 0.9957, 0.5841], ["Ga", 0.1701, 0.3443, 0.5852], ["Ga", 0.323, 0.648, 0.5844], ["Ga", 0.3462, 0.1735, 0.5889], ["Ga", 0.5022, 0.5006, 0.5857], ["Ga", 0.6657, 0.8318, 0.587], ["Ga", 0.5049, 0.9974, 0.5838], ["Ga", 0.6781, 0.3312, 0.5884], ["Ga", 0.832, 0.6688, 0.5845], ["Ga", 0.843, 0.1628, 0.5875], ["N", 0.1628, 0.6571, 0.5728], ["N", 0.3355, 0.0008, 0.5746], ["N", 0.1747, 0.1716, 0.5757], ["N", 0.3386, 0.4972, 0.5696], ["N", 0.4918, 0.8233, 0.5733], ["N", 0.5113, 0.3337, 0.574], ["N", 0.6643, 0.6676, 0.5721], ["N", 0.8345, 0.9953, 0.5725], ["N", 0.6752, 0.1641, 0.5733], ["N", 0.8364, 0.502, 0.574], ["N", 0.0057, 0.8331, 0.5718], ["N", 0.999, 0.3303, 0.5722], ["Ga", 0.1655, 0.6643, 0.5321], ["Ga", 0.3332, 0.0006, 0.5327], ["Ga", 0.169, 0.1686, 0.533], ["Ga", 0.3343, 0.5, 0.5304], ["Ga", 0.4988, 0.8311, 0.5321], ["Ga", 0.5021, 0.3337, 0.5329], ["Ga", 0.6656, 0.6669, 0.5319], ["Ga", 0.8328, 0.9998, 0.5321], ["Ga", 0.6693, 0.1678, 0.5324], ["Ga", 0.834, 0.4999, 0.5328], ["Ga", 0.0006, 0.8332, 0.5315], ["Ga", 0.9994, 0.3331, 0.5322], ["N", 0.0, 0.5, 0.5188], ["N", 0.1667, 0.8333, 0.5188], ["N", 0.0, 0.0, 0.5188], ["N", 0.1667, 0.3333, 0.5188], ["N", 0.3333, 0.6667, 0.5188], ["N", 0.3333, 0.1667, 0.5188], ["N", 0.5, 0.5, 0.5188], ["N", 0.6667, 0.8333, 0.5188], ["N", 0.5, 0.0, 0.5188], ["N", 0.6667, 0.3333, 0.5188], ["N", 0.8333, 0.6667, 0.5188], ["N", 0.8333, 0.1667, 0.5188], ["Ga", 0.0, 0.5, 0.4779], ["Ga", 0.1667, 0.8333, 0.4779], ["Ga", 0.0, 0.0, 0.4779], ["Ga", 0.1667, 0.3333, 0.4779], ["Ga", 0.3333, 0.6667, 0.4779], ["Ga", 0.3333, 0.1667, 0.4779], ["Ga", 0.5, 0.5, 0.4779], ["Ga", 0.6667, 0.8333, 0.4779], ["Ga", 0.5, 0.0, 0.4779], ["Ga", 0.6667, 0.3333, 0.4779], ["Ga", 0.8333, 0.6667, 0.4779], ["Ga", 0.8333, 0.1667, 0.4779], ["N", 0.1667, 0.6667, 0.4645], ["N", 0.3333, 1.0, 0.4645], ["N", 0.1667, 0.1667, 0.4645], ["N", 0.3333, 0.5, 0.4645], ["N", 0.5, 0.8333, 0.4645], ["N", 0.5, 0.3333, 0.4645], ["N", 0.6667, 0.6667, 0.4645], ["N", 0.8333, 1.0, 0.4645], ["N", 0.6667, 0.1667, 0.4645], ["N", 0.8333, 0.5, 0.4645], ["N", 0.0, 0.8333, 0.4645], ["N", 1.0, 0.3333, 0.4645], ["Ga", 0.1667, 0.6667, 0.4236], ["Ga", 0.3333, 1.0, 0.4236], ["Ga", 0.1667, 0.1667, 0.4236], ["Ga", 0.3333, 0.5, 0.4236], ["Ga", 0.5, 0.8333, 0.4236], ["Ga", 0.5, 0.3333, 0.4236], ["Ga", 0.6667, 0.6667, 0.4236], ["Ga", 0.8333, 1.0, 0.4236], ["Ga", 0.6667, 0.1667, 0.4236], ["Ga", 0.8333, 0.5, 0.4236], ["Ga", 0.0, 0.8333, 0.4236], ["Ga", 1.0, 0.3333, 0.4236], ["N", 0.0, 0.5, 0.4102], ["N", 0.1667, 0.8333, 0.4102], ["N", 0.0, 0.0, 0.4102], ["N", 0.1667, 0.3333, 0.4102], ["N", 0.3333, 0.6667, 0.4102], ["N", 0.3333, 0.1667, 0.4102], ["N", 0.5, 0.5, 0.4102], ["N", 0.6667, 0.8333, 0.4102], ["N", 0.5, 0.0, 0.4102], ["N", 0.6667, 0.3333, 0.4102], ["N", 0.8333, 0.6667, 0.4102], ["N", 0.8333, 0.1667, 0.4102], ["Ga", 0.0, 0.5, 0.3693], ["Ga", 0.1667, 0.8333, 0.3693], ["Ga", 0.0, 0.0, 0.3693], ["Ga", 0.1667, 0.3333, 0.3693], ["Ga", 0.3333, 0.6667, 0.3693], ["Ga", 0.3333, 0.1667, 0.3693], ["Ga", 0.5, 0.5, 0.3693], ["Ga", 0.6667, 0.8333, 0.3693], ["Ga", 0.5, 0.0, 0.3693], ["Ga", 0.6667, 0.3333, 0.3693], ["Ga", 0.8333, 0.6667, 0.3693], ["Ga", 0.8333, 0.1667, 0.3693], ["N", 0.1667, 0.6667, 0.3559], ["N", 0.3333, 1.0, 0.3559], ["N", 0.1667, 0.1667, 0.3559], ["N", 0.3333, 0.5, 0.3559], ["N", 0.5, 0.8333, 0.3559], ["N", 0.5, 0.3333, 0.3559], ["N", 0.6667, 0.6667, 0.3559], ["N", 0.8333, 1.0, 0.3559], ["N", 0.6667, 0.1667, 0.3559], ["N", 0.8333, 0.5, 0.3559], ["N", 0.0, 0.8333, 0.3559], ["N", 1.0, 0.3333, 0.3559], ["H", 0.3333, 1.0, 0.3346], ["H", 0.1667, 0.1667, 0.3346], ["H", 0.3333, 0.5, 0.3346], ["H", 0.5, 0.8333, 0.3346], ["H", 0.6667, 0.6667, 0.3346], ["H", 0.6667, 0.1667, 0.3346], ["H", 0.8333, 0.5, 0.3346], ["H", 0.0, 0.8333, 0.3346], ["H", 1.0, 0.3333, 0.3346], ["Ga", 0.9996, 0.5025, 0.9999], ["Ga", 0.1681, 0.836, 0.0004], ["Ga", 0.9955, 0.0005, 0.0062], ["Ga", 0.1657, 0.3377, 0.9994], ["Ga", 0.331, 0.6675, 0.9982], ["Ga", 0.3312, 0.1713, 0.0005], ["Ga", 0.501, 0.5074, 0.0009], ["Ga", 0.6592, 0.8307, 0.9995], ["Ga", 0.4956, 0.0027, 0.0012], ["Ga", 0.6588, 0.3344, 0.9986], ["Ga", 0.8342, 0.6675, 0.0022], ["Ga", 0.8272, 0.1738, 0.9954], ["N", 0.1663, 0.6676, 0.014], ["N", 0.3291, 0.0058, 0.014], ["N", 0.164, 0.1679, 0.0132], ["N", 0.3335, 0.5033, 0.0139], ["N", 0.4947, 0.8357, 0.0136], ["N", 0.4956, 0.3357, 0.0141], ["N", 0.6691, 0.6696, 0.0146], ["N", 0.8286, 0.0051, 0.011], ["N", 0.6656, 0.1717, 0.0129], ["N", 0.83, 0.4967, 0.0135], ["N", 0.9988, 0.836, 0.0145], ["N", 0.9951, 0.3324, 0.0123], ["Ga", 0.1673, 0.6662, 0.054], ["Ga", 0.3328, 0.0008, 0.0544], ["Ga", 0.1683, 0.1686, 0.0547], ["Ga", 0.3337, 0.5013, 0.054], ["Ga", 0.498, 0.8329, 0.0539], ["Ga", 0.5003, 0.334, 0.0544], ["Ga", 0.6667, 0.6668, 0.0546], ["Ga", 0.8302, 0.0011, 0.0538], ["Ga", 0.6673, 0.1681, 0.0535], ["Ga", 0.8328, 0.4983, 0.0541], ["Ga", 0.0002, 0.8324, 0.0552], ["Ga", 0.9985, 0.3329, 0.0532], ["N", 0.0, 0.5, 0.0677], ["N", 0.1667, 0.8333, 0.0677], ["N", 0.0, 0.0, 0.0677], ["N", 0.1667, 0.3333, 0.0677], ["N", 0.3333, 0.6667, 0.0677], ["N", 0.3333, 0.1667, 0.0677], ["N", 0.5, 0.5, 0.0677], ["N", 0.6667, 0.8333, 0.0677], ["N", 0.5, 0.0, 0.0677], ["N", 0.6667, 0.3333, 0.0677], ["N", 0.8333, 0.6667, 0.0677], ["N", 0.8333, 0.1667, 0.0677], ["Ga", 0.0, 0.5, 0.1086], ["Ga", 0.1667, 0.8333, 0.1086], ["Ga", 0.0, 0.0, 0.1086], ["Ga", 0.1667, 0.3333, 0.1086], ["Ga", 0.3333, 0.6667, 0.1086], ["Ga", 0.3333, 0.1667, 0.1086], ["Ga", 0.5, 0.5, 0.1086], ["Ga", 0.6667, 0.8333, 0.1086], ["Ga", 0.5, 0.0, 0.1086], ["Ga", 0.6667, 0.3333, 0.1086], ["Ga", 0.8333, 0.6667, 0.1086], ["Ga", 0.8333, 0.1667, 0.1086], ["N", 0.1667, 0.6667, 0.1219], ["N", 0.3333, 1.0, 0.1219], ["N", 0.1667, 0.1667, 0.1219], ["N", 0.3333, 0.5, 0.1219], ["N", 0.5, 0.8333, 0.1219], ["N", 0.5, 0.3333, 0.1219], ["N", 0.6667, 0.6667, 0.1219], ["N", 0.8333, 1.0, 0.1219], ["N", 0.6667, 0.1667, 0.1219], ["N", 0.8333, 0.5, 0.1219], ["N", 0.0, 0.8333, 0.1219], ["N", 1.0, 0.3333, 0.1219], ["Ga", 0.1667, 0.6667, 0.1628], ["Ga", 0.3333, 1.0, 0.1628], ["Ga", 0.1667, 0.1667, 0.1628], ["Ga", 0.3333, 0.5, 0.1628], ["Ga", 0.5, 0.8333, 0.1628], ["Ga", 0.5, 0.3333, 0.1628], ["Ga", 0.6667, 0.6667, 0.1628], ["Ga", 0.8333, 1.0, 0.1628], ["Ga", 0.6667, 0.1667, 0.1628], ["Ga", 0.8333, 0.5, 0.1628], ["Ga", 0.0, 0.8333, 0.1628], ["Ga", 1.0, 0.3333, 0.1628], ["N", 0.0, 0.5, 0.1762], ["N", 0.1667, 0.8333, 0.1762], ["N", 0.0, 0.0, 0.1762], ["N", 0.1667, 0.3333, 0.1762], ["N", 0.3333, 0.6667, 0.1762], ["N", 0.3333, 0.1667, 0.1762], ["N", 0.5, 0.5, 0.1762], ["N", 0.6667, 0.8333, 0.1762], ["N", 0.5, 0.0, 0.1762], ["N", 0.6667, 0.3333, 0.1762], ["N", 0.8333, 0.6667, 0.1762], ["N", 0.8333, 0.1667, 0.1762], ["Ga", 0.0, 0.5, 0.2171], ["Ga", 0.1667, 0.8333, 0.2171], ["Ga", 0.0, 0.0, 0.2171], ["Ga", 0.1667, 0.3333, 0.2171], ["Ga", 0.3333, 0.6667, 0.2171], ["Ga", 0.3333, 0.1667, 0.2171], ["Ga", 0.5, 0.5, 0.2171], ["Ga", 0.6667, 0.8333, 0.2171], ["Ga", 0.5, 0.0, 0.2171], ["Ga", 0.6667, 0.3333, 0.2171], ["Ga", 0.8333, 0.6667, 0.2171], ["Ga", 0.8333, 0.1667, 0.2171], ["N", 0.1667, 0.6667, 0.2305], ["N", 0.3333, 1.0, 0.2305], ["N", 0.1667, 0.1667, 0.2305], ["N", 0.3333, 0.5, 0.2305], ["N", 0.5, 0.8333, 0.2305], ["N", 0.5, 0.3333, 0.2305], ["N", 0.6667, 0.6667, 0.2305], ["N", 0.8333, 1.0, 0.2305], ["N", 0.6667, 0.1667, 0.2305], ["N", 0.8333, 0.5, 0.2305], ["N", 0.0, 0.8333, 0.2305], ["N", 1.0, 0.3333, 0.2305], ["H", 0.3333, 1.0, 0.2518], ["H", 0.1667, 0.1667, 0.2518], ["H", 0.3333, 0.5, 0.2518], ["H", 0.5, 0.8333, 0.2518], ["H", 0.6667, 0.6667, 0.2518], ["H", 0.6667, 0.1667, 0.2518], ["H", 0.8333, 0.5, 0.2518], ["H", 0.0, 0.8333, 0.2518], ["H", 1.0, 0.3333, 0.2518], ["B", 0.2463, 0.2966, 0.9463], ["O", 0.0642, 0.8399, 0.8623], ["O", 0.1258, 0.7437, 0.7436], ["Al", 0.8474, 0.5521, 0.8949], ["Al", 0.1295, 0.1615, 0.8482], ["O", 0.1624, 0.2747, 0.7008], ["Al", 0.4941, 0.7928, 0.8419], ["Al", 0.49, 0.0201, 0.8828], ["N", 0.8337, 0.2848, 0.8517], ["Al", 0.9681, 0.8928, 0.7962], ["O", 0.6184, 0.8165, 0.7378], ["B", 0.2268, 0.0111, 0.7821], ["N", 0.6059, 0.9339, 0.8675], ["N", 0.9593, 0.6104, 0.6992], ["Al", 0.1239, 0.3588, 0.7315], ["B", 0.9521, 0.0994, 0.6389], ["O", 0.0894, 0.3817, 0.6653], ["N", 0.1163, 0.8695, 0.7843], ["Al", 0.228, 0.6842, 0.7261], ["O", 0.8542, 0.6527, 0.9643], ["O", 0.1452, 0.7796, 0.6224], ["O", 0.1977, 0.6599, 0.9215], ["N", 0.5894, 0.5408, 0.8182], ["Al", 0.7614, 0.0725, 0.9248], ["N", 0.3842, 0.6077, 0.8581], ["B", 0.9581, 0.2942, 0.8401], ["N", 0.5919, 0.0854, 0.9193], ["N", 0.8773, 0.7794, 0.7365], ["Al", 0.1362, 0.7248, 0.8914], ["Al", 0.6877, 0.3215, 0.8491], ["B", 0.1809, 0.335, 0.8995], ["N", 0.3229, 0.6372, 0.9587], ["N", 0.2079, 0.4592, 0.6197], ["N", 0.288, 0.9072, 0.8822], ["Al", 0.7318, 0.6302, 0.845], ["Al", 0.3443, 0.5557, 0.7705], ["O", 0.8189, 0.3878, 0.9129], ["B", 0.8369, 0.3791, 0.6416], ["B", 0.4939, 0.9963, 0.94], ["N", 0.974, 0.4424, 0.6277], ["O", 0.7118, 0.3168, 0.6264], ["B", 0.6824, 0.3811, 0.7461], ["B", 0.3197, 0.4458, 0.6321], ["B", 0.56, 0.4065, 0.8083], ["Al", 0.0632, 0.074, 0.7014], ["Al", 0.4588, 0.3604, 0.6487], ["B", 0.8834, 0.5444, 0.6754], ["O", 0.0282, 0.9857, 0.829], ["N", 0.381, 0.0684, 0.7803], ["N", 0.9256, 0.2646, 0.7272], ["O", 0.8917, 0.7517, 0.8242], ["O", 0.8459, 0.5895, 0.6517], ["O", 0.2986, 0.7278, 0.6495], ["B", 0.985, 0.9576, 0.6511], ["O", 0.757, 0.501, 0.861], ["O", 0.2882, 0.3601, 0.6578], ["B", 0.3118, 0.7312, 0.9385], ["O", 0.7304, 0.7539, 0.8659], ["Al", 0.2567, 0.2778, 0.7869], ["B", 0.5684, 0.64, 0.8042], ["O", 0.4107, 0.861, 0.9323], ["Al", 0.4199, 0.7904, 0.6779], ["B", 0.242, 0.8078, 0.6422], ["Al", 0.1459, 0.4855, 0.9434], ["O", 0.1886, 0.3191, 0.8716], ["O", 0.9975, 0.0101, 0.6231], ["O", 0.9918, 0.7059, 0.9132], ["Al", 0.0261, 0.7847, 0.7162], ["O", 0.7953, 0.184, 0.9566], ["Al", 0.4602, 0.0888, 0.6463], ["N", 0.9862, 0.0689, 0.6662], ["O", 0.625, 0.7946, 0.9637], ["O", 0.8214, 0.7302, 0.6189], ["B", 0.2791, 0.6944, 0.807], ["B", 0.2059, 0.9619, 0.8708], ["Al", 0.7809, 0.1032, 0.8639], ["B", 0.142, 0.7669, 0.7728], ["O", 0.4084, 0.1985, 0.6285], ["O", 0.1052, 0.3964, 0.9093], ["N", 0.1499, 0.971, 0.7054], ["O", 0.0176, 0.5202, 0.961], ["O", 0.7654, 0.9249, 0.9177], ["N", 0.5209, 0.5051, 0.96], ["B", 0.8682, 0.8988, 0.7458], ["N", 0.5465, 0.9521, 0.7787], ["Al", 0.3083, 0.9812, 0.6931], ["Al", 0.6665, 0.8175, 0.8912], ["N", 0.618, 0.3485, 0.9585], ["B", 0.4635, 0.0009, 0.7799], ["B", 0.0882, 0.4311, 0.6381], ["N", 0.4527, 0.4787, 0.6231], ["Al", 0.6238, 0.8415, 0.7756], ["O", 0.2963, 0.9405, 0.6555], ["O", 0.1213, 0.5078, 0.718], ["O", 0.3522, 0.7975, 0.8246], ["B", 0.4889, 0.3599, 0.9578], ["B", 0.901, 0.1366, 0.7302], ["Al", 0.9372, 0.3684, 0.889], ["O", 0.5606, 0.393, 0.6767], ["O", 0.9537, 0.1609, 0.8442], ["O", 0.0729, 0.4115, 0.8327], ["O", 0.5274, 0.6327, 0.7764], ["N", 0.4987, 0.6656, 0.908], ["O", 0.1733, 0.0999, 0.7808], ["O", 0.4448, 0.3217, 0.7877], ["O", 0.7122, 0.5623, 0.9116], ["O", 0.6022, 0.7743, 0.8139], ["O", 0.3459, 0.2527, 0.9599], ["Al", 0.2449, 0.4529, 0.8392], ["B", 0.8748, 0.7159, 0.6429], ["O", 0.5688, 0.9334, 0.6648], ["O", 0.1531, 0.8241, 0.9636], ["B", 0.4736, 0.2191, 0.7763], ["O", 0.3225, 0.8314, 0.7031], ["O", 0.5581, 0.1787, 0.866], ["O", 0.2362, 0.2991, 0.8224], ["O", 0.4892, 0.1296, 0.6829], ["O", 0.8629, 0.1797, 0.8971], ["N", 0.7338, 0.5181, 0.7551], ["Al", 0.6986, 0.5455, 0.9459], ["N", 0.9243, 0.0265, 0.7295], ["B", 0.5892, 0.9364, 0.6371], ["B", 0.4291, 0.6198, 0.8843], ["O", 0.4623, 0.6913, 0.699], ["O", 0.8912, 0.1592, 0.6256], ["Al", 0.9256, 0.4233, 0.7092], ["O", 0.1921, 0.6904, 0.7853], ["O", 0.7322, 0.3522, 0.7214], ["O", 0.8284, 0.8961, 0.7746], ["O", 0.6219, 0.3352, 0.8159], ["O", 0.4848, 0.0449, 0.9654], ["O", 0.255, 0.2976, 0.9177], ["O", 0.2172, 0.0879, 0.8666], ["O", 0.5307, 0.0125, 0.6229], ["N", 0.2339, 0.3791, 0.7602], ["O", 0.011, 0.5505, 0.8795], ["Al", 0.4961, 0.6542, 0.9458], ["Al", 0.6421, 0.3065, 0.6888], ["B", 0.4951, 0.7337, 0.7261], ["B", 0.7977, 0.6448, 0.7461], ["B", 0.1756, 0.336, 0.6749], ["O", 0.3689, 0.6805, 0.7437], ["O", 0.6487, 0.8748, 0.6232], ["O", 0.5792, 0.2593, 0.7579], ["N", 0.8255, 0.3847, 0.6725], ["Al", 0.6935, 0.2615, 0.9358], ["N", 0.1654, 0.3384, 0.961], ["Al", 0.017, 0.6814, 0.9479], ["O", 0.9561, 0.8309, 0.6595], ["O", 0.2989, 0.5777, 0.8051], ["B", 0.9934, 0.8572, 0.8414]]}, "definitions": "The barrier for holes is the channel's valence edge less the insulator's, and that for electrons is the insulator's conduction edge less the channel's. By our own rule, the glass's valence edge passes over one filled level for every 20 anions, which in oxides usually puts it 0.2 to 0.7 eV under the highest, and with nitrogen can put it further. Its conduction edge passes over up to as many empty levels that are spread over fewer than ten atoms.", "run_times": ["r²SCAN and HSE06 on the channel's crystal (4 atoms): 11 s on 16 vCPUs (Intel Xeon).", "melt, quench and vibrations of the glass with PET-MAD, 6 runs (134 atoms): 3,518 to 6,356 s each on 4 vCPUs (AMD EPYC).", "r²SCAN relaxation of the glass in the DFT code, 6 runs (134 atoms): 129 to 418 s each on 16 vCPUs (AMD EPYC, Intel Xeon).", "levels of the glass in the DFT code, once with HSE06 and twice with dielectric-dependent PBE0, 6 runs (134 atoms): 173 to 423 s each on 16 vCPUs (AMD EPYC, Intel Xeon).", "melt and quench of the insulator on the channel with PET-MAD, 10 runs (319 atoms): 717 to 1,908 s each on 16 vCPUs (AMD EPYC, Intel Xeon).", "r²SCAN relaxation of the stack in the DFT code, 10 runs (409 atoms): 470 to 1,843 s each on 16 vCPUs (AMD EPYC, Intel Xeon)."]}